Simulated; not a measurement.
{"formula": "Hf3Ir2Zn3", "space_group": "P-62m", "property": "relaxed structure and formation energy", "method": {"name": "r²SCAN", "program": "dft", "known_error": "On alloys and other crystals with few anions or none in our tests, it missed measured formation enthalpies by 0.05 eV per atom and volumes by 1.5% on average. Its competing phases and elements may have used any of our builds. Put on one zero, their energies agreed within 0.13 meV per atom in nine of ten, but about one magnetic run in fifty ended in another state."}, "notes": ["A learned potential took the relaxation's first steps, and DFT finished it. No distortion of lower symmetry was looked for, except any that an order of spins or orbitals brings, so the crystal may be unstable against one.", "The values with spin–orbit coupling rest on a further run, with no atom moved. All the others leave it out.", "The hull is built from a list of measured and predicted phases of these elements, in the same method. Most of those were relaxed by a learned potential and then loosely by DFT, which in a few left the potential's cell as it was.", "In our tests the cohesive energies of 22 transition metals missed by 0.4 eV per atom on average, and a compound carries its elements' errors in proportion.", "The states at the Fermi level are averaged over about 0.1 eV.", "The formation energy is relative to hcp Hf, fcc Ir and hcp Zn.", "Our list of phases has no other structure of this formula, so none was compared."], "values": {"formation_energy_eV_per_atom": -0.579, "energy_above_hull_meV_per_atom": 111, "cohesive_energy_eV_per_atom": 5.3, "band_gap_eV": 0.0, "states_at_fermi_level_per_eV_per_atom": 0.49, "unenhanced_sommerfeld_coefficient_mJ_per_K2_per_mol_of_atoms": 1.14, "density_g_per_cm3": 13.02, "volume_Å3_per_atom": 17.79, "magnetic_order": "none", "formation_energy_with_spin_orbit_eV_per_atom": -0.579, "band_gap_with_spin_orbit_eV": 0.0, "states_at_fermi_level_with_spin_orbit_per_eV_per_atom": 0.51, "dimensions_of_bonding": 3, "is_polar": false, "nearest_neighbours_Å": {"Hf–Ir": 2.69, "Zn–Zn": 2.73}, "neighbours": {"Hf": "4 Ir at 2.69 Å, 6 Zn (4 at 3.03 and 2 at 3.05 Å) and 2 Hf at 3.26 Å", "Ir": "6 Hf at 2.69 Å and 3 Zn at 2.85 Å", "Zn": "4 Zn (2 at 2.73 and 2 at 3.26 Å), 2 Ir at 2.85 Å and 6 Hf (4 at 3.03 and 2 at 3.05 Å)"}, "shortest_distances_of_other_pairs_Å": {"Ir–Ir": 3.26}, "lowest_mixture_of_other_formulas": [{"formula": "HfIrZn", "space_group": "Cmcm", "share_of_atoms": 0.562, "formation_energy_eV_per_atom": -0.824, "structure_is_from": "OQMD"}, {"formula": "Hf2IrZn", "space_group": "P2_1/m", "share_of_atoms": 0.25, "formation_energy_eV_per_atom": -0.692, "structure_is_by_analogy": true}, {"formula": "HfZn2", "space_group": "Fd-3m", "share_of_atoms": 0.188, "formation_energy_eV_per_atom": -0.288, "structure_is_from": "the Materials Project"}], "energy_above_that_mixture_meV_per_atom": 111}, "structure": {"cell": {"a": 7.097, "c": 3.264}, "sites": [["Hf", "3f", 0.4148, 0, 0], ["Ir", "2d", "1/3", "2/3", 0.5], ["Zn", "3g", 0.7782, 0, 0.5]], "relaxed_in": "r²SCAN", "before_relaxation": {"source": "a calculated one from the Alexandria database", "space_group": "P-62m", "cell": {"a": 7.152, "c": 3.275}, "sites": [["Hf", "3f", 0.4145, 0, 0], ["Ir", "2d", "1/3", "2/3", 0.5], ["Zn", "3g", 0.7773, 0, 0.5]]}}, "notes_on_the_results": {"notes": ["No lower state came from starting with parallel or opposed spins."]}, "run_times": {"relaxation_and_ground_state": ["The learned potential PET-MAD, first guess at the structure, which DFT may not use (8 atoms): 21 s on 4 vCPUs (Intel Xeon).", "r²SCAN single point, 11 runs: from 12 s (8 atoms, 300 k-points, light settings) to 40 s (16 atoms, 150 k-points, spin-polarised, light settings) on 4 vCPUs (Intel Xeon), summing to 4.5 min.", "r²SCAN single point (16 atoms, 198 k-points, spin-polarised, light settings): 48 s on 16 vCPUs (Intel Xeon).", "r²SCAN relaxation (8 atoms, 324 k-points, 5 steps): 45 s on 4 vCPUs (Intel Xeon).", "r²SCAN single point with band energies (8 atoms, 432 k-points, bands at 162 k-points): 66 s on 4 vCPUs (Intel Xeon).", "r²SCAN single point with density of states (8 atoms, 144 k-points, 1,152-point k-mesh for the density of states): 30 s on 4 vCPUs (Intel Xeon).", "r²SCAN+SOC single point with density of states (8 atoms, 144 k-points, 1,152-point k-mesh for the density of states): 28 s on 16 vCPUs (Intel Xeon).", "Together these used 49 vCPU-minutes."]}}